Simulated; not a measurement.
{"formula": "SrCaMgSi2O7", "space_group": "P2_1", "property": "effective masses", "method": {"name": "r²SCAN without spin–orbit coupling or phonons, as the bare bands' conductivity masses, averaged over each edge's carriers at 300 K", "program": "The DFT code and BoltzTraP2 26.3.1", "known_error": "We have no test on bands as narrow as its holes', whose masses depend strongly on the functional, and whose real carriers often hop as small polarons, while in our tests the electrons' masses of 12 semiconductors were 8% off HSE06's."}, "notes": ["A carrier's mass is the harmonic mean over directions.", "The distance to the next band is the least at one k-point, among the states within 0.1 eV of the edge.", "Coordinates of k are in the reciprocal axes of the conventional cell.", "The remaining notes are on the crystal's structure and ground state.", "The gap in r²SCAN is typically 20 to 30% too narrow, by our tests."], "values": {"electron_mass_mₑ": 0.48, "electron_masses_by_direction_mₑ": {"at 3° from a": 0.51, "across that direction": 0.47}, "electron_density_of_states_mass_mₑ": 0.48, "effective_density_of_conduction_states_at_300_K_per_cm3": 8.2e+18, "conduction_bottom_at": "Γ", "distance_to_the_next_conduction_band_eV": 1.54, "hole_mass_mₑ": 4.7, "hole_masses_by_direction_mₑ": {"along a": 1.7, "along b": 35, "normal to the ab plane": 42}, "hole_density_of_states_mass_mₑ": 8.4, "effective_density_of_valence_states_at_300_K_per_cm3": 6.1e+20, "valence_top_at": "zone-boundary point k = (0.5, 0, 0)", "distance_to_the_next_valence_band_eV": 0.0}, "structure": {"cell": {"a": 5.075, "b": 7.948, "c": 7.895, "beta": 91.08}, "sites": [["Sr", "2a", 0.0132, 0, 0.0874], ["Ca", "2a", -0.005, 0.6573, 0.4153], ["Mg", "2a", 0.4963, 0.8335, 0.7464], ["Si", "2a", 0.4296, 0.4766, 0.6015], ["Si", "2a", 0.4448, 0.1958, 0.8803], ["O", "2a", 0.2395, 0.696, 0.1216], ["O", "2a", 0.255, 0.9834, 0.3997], ["O", "2a", 0.2777, 0.4168, 0.429], ["O", "2a", 0.2941, 0.0247, 0.8207], ["O", "2a", 0.2835, 0.6486, 0.6606], ["O", "2a", 0.3112, 0.2546, 0.056], ["O", "2a", 0.3258, 0.3344, 0.7402]], "relaxed_in": "r²SCAN", "starting_structure": "a calculated one from the Materials Project"}, "ground_state": {"method": "r²SCAN", "program": "dft", "energy_above_hull_meV_per_atom": 11, "magnetic_order": "none"}, "run_times": {"this_property": ["r²SCAN single point with band energies, 6 runs (24 atoms, 36 k-points): from 15 s (bands at 53 k-points) to 42 s (bands at 320 k-points) on 16 vCPUs (AMD EPYC), summing to 2.9 min.", "BoltzTraP2, band interpolation and Boltzmann transport (24 atoms, 9 bands, 571 irreducible k-points): 22 s on 4 vCPUs (Intel Xeon).", "Together these used 48 vCPU-minutes."]}}